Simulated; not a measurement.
{"material": "amorphous Hf₀.₈Si₀.₂O₂ on InGaAs₂", "family": "amorphous insulators on silicon, germanium and other cubic channels", "design": {"channel": "InGaAs2", "host": "Hf", "guest": "Si", "share": 0.2, "nitrogen": 0}, "what": "one periodic stack of amorphous Hf₀.₈Si₀.₂O₂ and InGaAs₂(001), with two interfaces", "formula": "Ga24Hf36In24As40O102Si9", "method": "A stack is periodic, with two abrupt interfaces on InGaAs₂(001), and has no native oxide, interlayer, hydrogen or fixed charge. Both of the channel's faces end in Ga and In. The insulator has just enough extra anions to take the electrons of the faces' cut bonds. The channel is an unstrained, ordered cell of eight atoms, and not a random alloy. The insulator was melted and quenched between the faces by the learned potential PET-MAD, with every mass set to 25 u, under restraints that keep the channel whole, its back bonds free of anions, the anions apart and the film unpolarised. Then r²SCAN relaxed it for up to about eight steps at one k-point, with the channel's inner planes held, and lined up the two sides by the potentials at their atoms. The insulator's edges are medians over 6 cells of the glass alone, which PET-MAD quenched and r²SCAN relaxed. They are from PBE0 with 1/ε∞ of exact exchange, in one snapshot of PET-MAD's zero-point and 300 K vibrations. The channel's edges are HSE06's at r²SCAN's lattice, with the valence edge raised as spin–orbit coupling raises r²SCAN's. The code is our DFT code, but for the channel's lattice and spin–orbit shift and the glass's ε∞, which are VASP's.", "check_against_measurements": {"summary": "This method failed its check, against internal photoemission from one group on 12 channels and photoemission from seven groups on silicon. Between channels, a change in the insulator's conduction edge over the channel's valence edge was 0.68 eV off (root mean square), where 0.5 was allowed and predicting no change gives 0.70. A change of insulator was 0.69 eV off for electrons, against 0.64, and 0.87 for holes, against 0.92. Without silica, both were about twice as far off as predicting no change. Against internal photoemission, the conduction edges of insulators other than silica lay 0.5 eV too low on silicon, on average, and 0.5 eV too high on germanium. Barriers for holes were 0.7 eV too high on average, and Al₂O₃'s and HfO₂'s on silicon 0.9 to 2.3 eV too high. Nine of the alloy channels weren't compared, SiGe among them. The channel's gap, which the barrier for electrons subtracts, is unchecked, as are the density, the permittivity and the bonds.", "properties": {}}, "caveats": ["The potential feels no long-range field, and it sets where the ions near the interface end up, and so the interface's dipole. Melting eight pairs again in r²SCAN moved their mean barriers by up to 0.7 eV, and the standard errors leave that out.", "A stack has a gap if r²SCAN gives it over 0.3 eV at its one k-point. The others are averaged in, and the mean is unsound if they are the majority.", "By our own rule, a cell is partly crystallised if its cations' strongest Bragg peak is over half a perfect crystal's. Glassy ones have 0.15 to 0.4 of it, and some lie between.", "The hybrid's gaps of these glasses can miss those of real films by about 2 eV either way. Silica's is 9.9 eV against a measured 8.9 (Afanas'ev and Stesmans, 2000)."], "against_photoemission": "This very pair wasn't compared. In the check's HfO₂ on InGaAs₂, the insulator's conduction edge over the channel's valence edge is within 0.1 eV of one group's measured value, and the barrier for holes is 0.55 eV above what follows from that group's gap of the insulator. This design may miss by another amount.", "this_stack": {"electron_barrier_ev": 2.759, "hole_barrier_ev": 3.317, "r2scan_gap_at_one_k_point_ev": 1.58}, "mean_of_all_stacks": {"electron_barrier_ev": 3.099, "hole_barrier_ev": 2.979, "percent_with_a_gap": 100.0}, "partly_crystallised": false, "strongest_bragg_peak_of_the_cations": 0.212, "mean_atom_of_the_channel_faces": {"bonds_to_insulator_anions": 2.25, "bonds_to_insulator_cations": 0.062, "bonds_along_the_face": 0.0, "share_with_under_four_bonds": 0.0}, "largest_force_left_ev_angstrom": 0.104, "quench_ps": 13.8, "structure_from_learned_potential": {"lattice_angstrom": [[11.782, 0.0, 0.0], [0.0, 11.782, 0.0], [0.0, 0.0, 31.135]], "sites_fractional": [["Ga", 0.0262, 0.0067, 0.4582], ["In", 0.2468, 0.2499, 0.4747], ["Ga", 0.0375, 0.5319, 0.477], ["In", 0.2612, 0.7533, 0.4685], ["Ga", 0.4881, 0.9877, 0.4804], ["In", 0.7253, 0.2145, 0.4779], ["Ga", 0.5373, 0.535, 0.4689], ["In", 0.7485, 0.7615, 0.4782], ["As", 0.109, 0.3766, 0.4281], ["As", 0.3965, 0.1348, 0.4298], ["As", 0.1294, 0.8674, 0.4161], ["As", 0.3949, 0.6249, 0.4218], ["As", 0.6275, 0.3742, 0.4303], ["As", 0.8809, 0.1255, 0.4258], ["As", 0.6058, 0.8712, 0.4279], ["As", 0.8964, 0.6406, 0.4315], ["Ga", 0.9988, 0.2534, 0.3791], ["In", 0.2646, 0.0138, 0.3789], ["Ga", 0.9996, 0.7494, 0.3763], ["In", 0.2477, 0.495, 0.3794], ["Ga", 0.5039, 0.2546, 0.3799], ["In", 0.7447, 0.9956, 0.3797], ["Ga", 0.5039, 0.7514, 0.3763], ["In", 0.7618, 0.5068, 0.3819], ["As", 0.1151, 0.125, 0.3311], ["As", 0.385, 0.375, 0.3311], ["As", 0.1151, 0.625, 0.3311], ["As", 0.385, 0.875, 0.3311], ["As", 0.6151, 0.125, 0.3311], ["As", 0.885, 0.375, 0.3311], ["As", 0.6151, 0.625, 0.3311], ["As", 0.885, 0.875, 0.3311], ["Ga", 0.0, 0.0, 0.2838], ["In", 0.25, 0.25, 0.2838], ["Ga", 0.0, 0.5, 0.2838], ["In", 0.25, 0.75, 0.2838], ["Ga", 0.5, 0.0, 0.2838], ["In", 0.75, 0.25, 0.2838], ["Ga", 0.5, 0.5, 0.2838], ["In", 0.75, 0.75, 0.2838], ["As", 0.1151, 0.375, 0.2365], ["As", 0.385, 0.125, 0.2365], ["As", 0.1151, 0.875, 0.2365], ["As", 0.385, 0.625, 0.2365], ["As", 0.6151, 0.375, 0.2365], ["As", 0.885, 0.125, 0.2365], ["As", 0.6151, 0.875, 0.2365], ["As", 0.885, 0.625, 0.2365], ["Ga", 0.0, 0.25, 0.1892], ["In", 0.25, 0.0, 0.1892], ["Ga", 0.0, 0.75, 0.1892], ["In", 0.25, 0.5, 0.1892], ["Ga", 0.5, 0.25, 0.1892], ["In", 0.75, 0.0, 0.1892], ["Ga", 0.5, 0.75, 0.1892], ["In", 0.75, 0.5, 0.1892], ["As", 0.1151, 0.125, 0.1419], ["As", 0.385, 0.375, 0.1419], ["As", 0.1151, 0.625, 0.1419], ["As", 0.385, 0.875, 0.1419], ["As", 0.6151, 0.125, 0.1419], ["As", 0.885, 0.375, 0.1419], ["As", 0.6151, 0.625, 0.1419], ["As", 0.885, 0.875, 0.1419], ["Ga", 0.9967, 0.0017, 0.0944], ["In", 0.2371, 0.2597, 0.0947], ["Ga", 0.993, 0.5047, 0.0936], ["In", 0.2524, 0.7465, 0.0956], ["Ga", 0.5021, 0.004, 0.0953], ["In", 0.7502, 0.2467, 0.0912], ["Ga", 0.5039, 0.5022, 0.0934], ["In", 0.7408, 0.7568, 0.0918], ["As", 0.1037, 0.3833, 0.0445], ["As", 0.3762, 0.1293, 0.0521], ["As", 0.1118, 0.8669, 0.0505], ["As", 0.3906, 0.6322, 0.046], ["As", 0.6148, 0.3804, 0.0428], ["As", 0.8942, 0.1268, 0.0437], ["As", 0.6225, 0.9015, 0.0438], ["As", 0.87, 0.6204, 0.0439], ["Ga", 0.9979, 0.2653, 0.9878], ["In", 0.2525, 0.9923, 0.0083], ["Ga", 1.0, 0.7411, 0.002], ["In", 0.264, 0.4915, 0.0033], ["Ga", 0.4673, 0.2685, 0.0054], ["In", 0.7944, 0.9887, 0.987], ["Ga", 0.4868, 0.787, 0.0037], ["In", 0.7655, 0.4778, 0.988], ["O", 0.0812, 0.751, 0.7122], ["O", 0.3592, 0.0751, 0.6234], ["O", 0.003, 0.5851, 0.6425], ["O", 0.3685, 0.8698, 0.9769], ["O", 0.3386, 0.9206, 0.4954], ["O", 0.7538, 0.8852, 0.9292], ["O", 0.6487, 0.3124, 0.9065], ["O", 0.8279, 0.9165, 0.8549], ["O", 0.3755, 0.8389, 0.726], ["O", 0.6188, 0.4432, 0.7372], ["O", 0.0243, 0.5468, 0.869], ["Hf", 0.5185, 0.1654, 0.6393], ["Hf", 0.652, 0.7278, 0.6314], ["O", 0.7496, 0.8253, 0.6781], ["O", 0.2058, 0.2316, 0.7247], ["Si", 0.8885, 0.0591, 0.7282], ["O", 0.0362, 0.3238, 0.8014], ["Hf", 0.7239, 0.9837, 0.6491], ["O", 0.7721, 0.1405, 0.8483], ["O", 0.8031, 0.8844, 0.5269], ["O", 0.868, 0.3426, 0.9631], ["O", 0.352, 0.9738, 0.8728], ["O", 0.4099, 0.4877, 0.6793], ["Si", 0.4924, 0.742, 0.8648], ["O", 0.3016, 0.1307, 0.543], ["Hf", 0.8303, 0.236, 0.912], ["O", 0.5752, 0.5306, 0.6278], ["Hf", 0.5148, 0.7436, 0.7449], ["Si", 0.0631, 0.1635, 0.6054], ["O", 0.6531, 0.3007, 0.6395], ["O", 0.4345, 0.7331, 0.816], ["O", 0.5494, 0.9996, 0.6627], ["Hf", 0.6826, 0.7192, 0.9175], ["Hf", 0.3983, 0.8254, 0.5606], ["O", 0.5887, 0.8409, 0.8743], ["O", 0.526, 0.9324, 0.5394], ["O", 0.4606, 0.5795, 0.7603], ["O", 0.7402, 0.0974, 0.9313], ["O", 0.5883, 0.7237, 0.967], ["O", 0.5604, 0.4322, 0.8207], ["Si", 0.5465, 0.2226, 0.9146], ["Hf", 0.304, 0.5308, 0.7296], ["O", 0.8408, 0.9885, 0.6006], ["O", 0.0515, 0.8745, 0.6318], ["O", 0.9676, 0.9717, 0.7002], ["O", 0.9386, 0.8627, 0.9706], ["O", 0.9527, 0.1389, 0.9499], ["O", 0.8501, 0.7028, 0.8968], ["O", 0.2413, 0.508, 0.9358], ["O", 0.2372, 0.8746, 0.5673], ["O", 0.4861, 0.2647, 0.691], ["Hf", 0.7934, 0.5164, 0.7613], ["O", 0.3681, 0.8042, 0.6289], ["O", 0.0077, 0.3857, 0.6872], ["O", 0.5486, 0.1108, 0.8814], ["Hf", 0.1149, 0.4704, 0.8197], ["Hf", 0.6897, 0.0028, 0.5503], ["O", 0.3019, 0.5622, 0.5936], ["O", 0.845, 0.9772, 0.7674], ["Si", 0.0741, 0.9745, 0.6677], ["Hf", 0.1117, 0.7155, 0.6548], ["O", 0.2389, 0.8372, 0.8112], ["O", 0.6486, 0.6191, 0.5017], ["Hf", 0.969, 0.912, 0.8131], ["O", 0.7135, 0.5411, 0.9276], ["Hf", 0.1985, 0.9995, 0.5281], ["Hf", 0.065, 0.3033, 0.7379], ["O", 0.4019, 0.3855, 0.7587], ["O", 0.9554, 0.5428, 0.7869], ["Si", 0.2904, 0.7132, 0.8148], ["Hf", 0.6976, 0.0021, 0.8802], ["Hf", 0.7801, 0.2778, 0.5923], ["O", 0.4224, 0.2616, 0.5992], ["O", 0.6252, 0.0722, 0.4941], ["O", 0.5342, 0.1838, 0.9633], ["O", 0.0877, 0.9493, 0.7716], ["O", 0.1713, 0.4511, 0.7551], ["Hf", 0.8752, 0.2562, 0.8175], ["Hf", 0.3788, 0.1291, 0.8577], ["Si", 0.5158, 0.4551, 0.7734], ["Hf", 0.7634, 0.8202, 0.7447], ["O", 0.2543, 0.6351, 0.6766], ["O", 0.8664, 0.4385, 0.6205], ["Hf", 0.0861, 0.1197, 0.9085], ["O", 0.3859, 0.158, 0.7973], ["O", 0.1988, 0.936, 0.6871], ["Hf", 0.3819, 0.9437, 0.672], ["Hf", 0.303, 0.5285, 0.5321], ["O", 0.8149, 0.3671, 0.8622], ["Hf", 0.4046, 0.6278, 0.6368], ["O", 0.1442, 0.1001, 0.4772], ["O", 0.0684, 0.0558, 0.5719], ["O", 0.9468, 0.2337, 0.6018], ["O", 0.6872, 0.6678, 0.7488], ["Hf", 0.2633, 0.3367, 0.917], ["O", 0.2266, 0.6195, 0.8434], ["Hf", 0.5672, 0.4129, 0.6761], ["Si", 0.3124, 0.1812, 0.5912], ["O", 0.0381, 0.9214, 0.5102], ["Hf", 0.6729, 0.4666, 0.8695], ["O", 0.3618, 0.6996, 0.5217], ["O", 0.7562, 0.5671, 0.826], ["O", 0.9732, 0.7328, 0.5758], ["O", 0.7487, 0.6395, 0.5873], ["Hf", 0.6134, 0.5394, 0.5602], ["O", 0.4758, 0.4926, 0.5237], ["O", 0.2136, 0.3988, 0.8604], ["O", 0.7742, 0.174, 0.5405], ["O", 0.7137, 0.4057, 0.5581], ["O", 0.3826, 0.7468, 0.895], ["O", 0.0255, 0.985, 0.8745], ["O", 0.186, 0.2308, 0.6026], ["O", 0.657, 0.8721, 0.6026], ["O", 0.9558, 0.512, 0.5268], ["Hf", 0.2899, 0.8794, 0.9184], ["Hf", 0.1981, 0.8425, 0.7471], ["Si", 0.927, 0.4779, 0.6653], ["O", 0.5174, 0.6944, 0.587], ["O", 0.9473, 0.1708, 0.7497], ["O", 0.2626, 0.6714, 0.7646], ["O", 0.2302, 0.1827, 0.8811], ["O", 0.6596, 0.1111, 0.605], ["O", 0.1268, 0.2723, 0.9477], ["O", 0.1956, 0.0155, 0.9452], ["O", 0.3559, 0.3505, 0.9769], ["O", 0.8069, 0.3551, 0.7731], ["Hf", 0.3654, 0.2136, 0.7393], ["O", 0.425, 0.2752, 0.8961], ["Hf", 0.9084, 0.647, 0.8365], ["O", 0.1488, 0.7909, 0.915], ["O", 0.7825, 0.0835, 0.6964], ["Hf", 0.9085, 0.5792, 0.5797], ["O", 0.8821, 0.767, 0.7869], ["O", 0.013, 0.7784, 0.8505], ["Hf", 0.1377, 0.6228, 0.9097], ["O", 0.8355, 0.5298, 0.698], ["O", 0.5331, 0.7107, 0.6804], ["O", 0.9706, 0.2184, 0.8733], ["O", 0.3834, 0.0701, 0.7118], ["Hf", 0.9573, 0.8995, 0.5671], ["O", 0.5727, 0.6316, 0.8751], ["O", 0.0543, 0.6352, 0.9641], ["O", 0.074, 0.1045, 0.6527], ["O", 0.2601, 0.3749, 0.5192], ["O", 0.6127, 0.8715, 0.7607], ["Hf", 0.9332, 0.8534, 0.9058], ["O", 0.1723, 0.6009, 0.495]]}, "structure_after_r2scan": {"lattice_angstrom": [[11.782, 0.0, 0.0], [0.0, 11.782, 0.0], [0.0, 0.0, 31.135]], "sites_fractional": [["Ga", 0.0224, 0.002, 0.4607], ["In", 0.2409, 0.2454, 0.4736], ["Ga", 0.0357, 0.5298, 0.4768], ["In", 0.2612, 0.7474, 0.4684], ["Ga", 0.4895, 0.9816, 0.4806], ["In", 0.7228, 0.2081, 0.4785], ["Ga", 0.5366, 0.5301, 0.4686], ["In", 0.7488, 0.753, 0.4793], ["As", 0.1046, 0.3739, 0.4278], ["As", 0.3953, 0.1317, 0.4304], ["As", 0.127, 0.8655, 0.4179], ["As", 0.3951, 0.6217, 0.4214], ["As", 0.6259, 0.3689, 0.4303], ["As", 0.8803, 0.123, 0.4268], ["As", 0.6069, 0.8649, 0.4287], ["As", 0.896, 0.6383, 0.4311], ["Ga", 0.9968, 0.2501, 0.3786], ["In", 0.262, 0.011, 0.3795], ["Ga", 0.999, 0.7489, 0.3763], ["In", 0.2455, 0.4927, 0.3796], ["Ga", 0.5018, 0.252, 0.3798], ["In", 0.7437, 0.9934, 0.3804], ["Ga", 0.5031, 0.7503, 0.3762], ["In", 0.7595, 0.504, 0.3823], ["As", 0.1151, 0.125, 0.3311], ["As", 0.385, 0.375, 0.3311], ["As", 0.1151, 0.625, 0.3311], ["As", 0.385, 0.875, 0.3311], ["As", 0.6151, 0.125, 0.3311], ["As", 0.885, 0.375, 0.3311], ["As", 0.6151, 0.625, 0.3311], ["As", 0.885, 0.875, 0.3311], ["Ga", 0.0, 0.0, 0.2838], ["In", 0.25, 0.25, 0.2838], ["Ga", 0.0, 0.5, 0.2838], ["In", 0.25, 0.75, 0.2838], ["Ga", 0.5, 0.0, 0.2838], ["In", 0.75, 0.25, 0.2838], ["Ga", 0.5, 0.5, 0.2838], ["In", 0.75, 0.75, 0.2838], ["As", 0.1151, 0.375, 0.2365], ["As", 0.385, 0.125, 0.2365], ["As", 0.1151, 0.875, 0.2365], ["As", 0.385, 0.625, 0.2365], ["As", 0.6151, 0.375, 0.2365], ["As", 0.885, 0.125, 0.2365], ["As", 0.6151, 0.875, 0.2365], ["As", 0.885, 0.625, 0.2365], ["Ga", 0.0, 0.25, 0.1892], ["In", 0.25, 0.0, 0.1892], ["Ga", 0.0, 0.75, 0.1892], ["In", 0.25, 0.5, 0.1892], ["Ga", 0.5, 0.25, 0.1892], ["In", 0.75, 0.0, 0.1892], ["Ga", 0.5, 0.75, 0.1892], ["In", 0.75, 0.5, 0.1892], ["As", 0.1151, 0.125, 0.1419], ["As", 0.385, 0.375, 0.1419], ["As", 0.1151, 0.625, 0.1419], ["As", 0.385, 0.875, 0.1419], ["As", 0.6151, 0.125, 0.1419], ["As", 0.885, 0.375, 0.1419], ["As", 0.6151, 0.625, 0.1419], ["As", 0.885, 0.875, 0.1419], ["Ga", 0.9951, 0.0031, 0.0942], ["In", 0.2354, 0.2615, 0.0952], ["Ga", 0.9931, 0.505, 0.0935], ["In", 0.2502, 0.7477, 0.0957], ["Ga", 0.5015, 0.0048, 0.0955], ["In", 0.7476, 0.2495, 0.0918], ["Ga", 0.5014, 0.5032, 0.0936], ["In", 0.7436, 0.7548, 0.0918], ["As", 0.101, 0.3826, 0.0442], ["As", 0.3756, 0.1316, 0.053], ["As", 0.1107, 0.8674, 0.0494], ["As", 0.3871, 0.6313, 0.0466], ["As", 0.6108, 0.381, 0.0428], ["As", 0.8892, 0.1288, 0.0448], ["As", 0.6247, 0.9012, 0.0454], ["As", 0.8708, 0.6177, 0.0419], ["Ga", 0.9928, 0.2609, 0.9886], ["In", 0.2575, 0.9906, 0.0093], ["Ga", 0.988, 0.7533, 0.0007], ["In", 0.2599, 0.4923, 0.0028], ["Ga", 0.4616, 0.2707, 0.0051], ["In", 0.7858, 0.9911, 0.9889], ["Ga", 0.492, 0.7817, 0.0067], ["In", 0.7603, 0.4729, 0.9873], ["O", 0.0777, 0.7472, 0.7097], ["O", 0.3555, 0.0714, 0.6275], ["O", 0.9936, 0.5683, 0.6471], ["O", 0.3811, 0.8735, 0.9799], ["O", 0.341, 0.9143, 0.4955], ["O", 0.7431, 0.8704, 0.9309], ["O", 0.6431, 0.3025, 0.9067], ["O", 0.8271, 0.9102, 0.8572], ["O", 0.3739, 0.8234, 0.7248], ["O", 0.6091, 0.4329, 0.7387], ["O", 0.0165, 0.5324, 0.865], ["Hf", 0.5222, 0.1605, 0.639], ["Hf", 0.6514, 0.7194, 0.6306], ["O", 0.7502, 0.8155, 0.6785], ["O", 0.203, 0.216, 0.727], ["Si", 0.8884, 0.0466, 0.7312], ["O", 0.0304, 0.3163, 0.8018], ["Hf", 0.7257, 0.9747, 0.6501], ["O", 0.7641, 0.1311, 0.8493], ["O", 0.805, 0.8715, 0.5288], ["O", 0.8629, 0.3376, 0.963], ["O", 0.349, 0.9693, 0.8709], ["O", 0.4086, 0.4831, 0.6792], ["Si", 0.4922, 0.7349, 0.8624], ["O", 0.3039, 0.1167, 0.5459], ["Hf", 0.8274, 0.2259, 0.9125], ["O", 0.5716, 0.5196, 0.6265], ["Hf", 0.5155, 0.7336, 0.7437], ["Si", 0.0637, 0.1553, 0.6063], ["O", 0.6519, 0.2921, 0.6403], ["O", 0.4297, 0.7249, 0.8149], ["O", 0.5504, 0.9958, 0.6627], ["Hf", 0.6694, 0.7082, 0.9181], ["Hf", 0.3993, 0.8161, 0.5602], ["O", 0.5888, 0.8332, 0.8713], ["O", 0.5287, 0.921, 0.5392], ["O", 0.453, 0.5726, 0.7598], ["O", 0.7371, 0.0867, 0.9322], ["O", 0.5868, 0.7063, 0.9711], ["O", 0.5474, 0.4231, 0.8215], ["Si", 0.5397, 0.215, 0.9157], ["Hf", 0.2963, 0.5242, 0.7278], ["O", 0.8457, 0.9752, 0.6023], ["O", 0.0588, 0.874, 0.6337], ["O", 0.9699, 0.9646, 0.7022], ["O", 0.9272, 0.8826, 0.9742], ["O", 0.9492, 0.1349, 0.9512], ["O", 0.8245, 0.6938, 0.8904], ["O", 0.2051, 0.5071, 0.9375], ["O", 0.2346, 0.8607, 0.566], ["O", 0.4815, 0.2578, 0.6904], ["Hf", 0.786, 0.4978, 0.7603], ["O", 0.3712, 0.8002, 0.6289], ["O", 0.9946, 0.365, 0.688], ["O", 0.5418, 0.1022, 0.8838], ["Hf", 0.1119, 0.4593, 0.8185], ["Hf", 0.6924, 0.9913, 0.5504], ["O", 0.3007, 0.5557, 0.5924], ["O", 0.8461, 0.9645, 0.7701], ["Si", 0.0768, 0.9725, 0.6701], ["Hf", 0.1004, 0.7047, 0.6519], ["O", 0.2367, 0.8299, 0.8104], ["O", 0.649, 0.6102, 0.502], ["Hf", 0.9703, 0.8964, 0.8191], ["O", 0.7044, 0.5301, 0.9268], ["Hf", 0.2016, 0.9903, 0.5279], ["Hf", 0.0623, 0.2901, 0.7386], ["O", 0.391, 0.3792, 0.7578], ["O", 0.9445, 0.5339, 0.7825], ["Si", 0.2862, 0.7057, 0.814], ["Hf", 0.693, 0.9915, 0.8808], ["Hf", 0.7785, 0.2634, 0.5918], ["O", 0.423, 0.253, 0.5991], ["O", 0.6235, 0.0665, 0.4957], ["O", 0.5298, 0.1805, 0.9651], ["O", 0.0806, 0.9354, 0.7741], ["O", 0.1642, 0.4409, 0.7528], ["Hf", 0.8696, 0.2429, 0.8182], ["Hf", 0.3721, 0.1263, 0.8588], ["Si", 0.5044, 0.4471, 0.774], ["Hf", 0.7652, 0.8104, 0.7456], ["O", 0.2466, 0.6272, 0.6742], ["O", 0.8663, 0.4229, 0.6178], ["Hf", 0.0824, 0.1066, 0.9109], ["O", 0.3866, 0.1617, 0.7991], ["O", 0.2006, 0.9401, 0.6909], ["Hf", 0.383, 0.9385, 0.6736], ["Hf", 0.3023, 0.5212, 0.5311], ["O", 0.8114, 0.3549, 0.8627], ["Hf", 0.4015, 0.6213, 0.6361], ["O", 0.1398, 0.0961, 0.4801], ["O", 0.0729, 0.0449, 0.5742], ["O", 0.9461, 0.2217, 0.6008], ["O", 0.6893, 0.6582, 0.7487], ["Hf", 0.2526, 0.3334, 0.9173], ["O", 0.2226, 0.6166, 0.8447], ["Hf", 0.5654, 0.406, 0.6764], ["Si", 0.3118, 0.1728, 0.593], ["O", 0.0362, 0.9129, 0.5121], ["Hf", 0.666, 0.454, 0.8691], ["O", 0.3646, 0.6914, 0.5209], ["O", 0.7495, 0.5468, 0.824], ["O", 0.9875, 0.7209, 0.5868], ["O", 0.7498, 0.629, 0.5874], ["Hf", 0.6124, 0.5266, 0.5597], ["O", 0.4746, 0.4844, 0.5231], ["O", 0.214, 0.3943, 0.859], ["O", 0.7781, 0.1604, 0.5399], ["O", 0.7065, 0.389, 0.5572], ["O", 0.394, 0.7435, 0.897], ["O", 0.0228, 0.9637, 0.8814], ["O", 0.1853, 0.2246, 0.6031], ["O", 0.6572, 0.8656, 0.6033], ["O", 0.9549, 0.5153, 0.5275], ["Hf", 0.3064, 0.8777, 0.9208], ["Hf", 0.1925, 0.8356, 0.7466], ["Si", 0.9164, 0.4576, 0.6651], ["O", 0.5175, 0.6873, 0.587], ["O", 0.9458, 0.1588, 0.7525], ["O", 0.2521, 0.6604, 0.7647], ["O", 0.2216, 0.1789, 0.882], ["O", 0.6664, 0.1039, 0.6054], ["O", 0.1219, 0.2646, 0.9491], ["O", 0.2029, 0.0125, 0.9462], ["O", 0.351, 0.3548, 0.9755], ["O", 0.7983, 0.3374, 0.7732], ["Hf", 0.3644, 0.2033, 0.7397], ["O", 0.4174, 0.2684, 0.8984], ["Hf", 0.8983, 0.6322, 0.8353], ["O", 0.1781, 0.7794, 0.9197], ["O", 0.7822, 0.0698, 0.6991], ["Hf", 0.9089, 0.57, 0.5821], ["O", 0.8822, 0.7592, 0.7905], ["O", 0.0127, 0.7565, 0.8568], ["Hf", 0.1239, 0.63, 0.9045], ["O", 0.8125, 0.4999, 0.6946], ["O", 0.5347, 0.7001, 0.6797], ["O", 0.9664, 0.2002, 0.8731], ["O", 0.3905, 0.0543, 0.7179], ["Hf", 0.9663, 0.8908, 0.5708], ["O", 0.569, 0.6223, 0.8726], ["O", 0.9974, 0.685, 0.9457], ["O", 0.0718, 0.102, 0.6546], ["O", 0.2582, 0.3672, 0.5195], ["O", 0.6138, 0.8618, 0.7593], ["Hf", 0.9191, 0.8323, 0.9111], ["O", 0.1721, 0.5955, 0.4946]]}, "definitions": "The barrier for holes is the channel's valence edge less the insulator's, and that for electrons is the insulator's conduction edge less the channel's. By our own rule, the glass's valence edge passes over one filled level for every 20 anions, which in oxides usually puts it 0.2 to 0.7 eV under the highest, and with nitrogen can put it further. Its conduction edge passes over up to as many empty levels that are spread over fewer than ten atoms.", "run_times": ["r²SCAN and HSE06 on the channel's crystal in our DFT code (8 atoms): 279 s on 16 vCPUs (AMD EPYC).", "melt, quench and vibrations of the glass with PET-MAD, 6 runs (105 atoms): 2,193 to 2,435 s each on 4 vCPUs (AMD EPYC).", "r²SCAN relaxation of the glass in our DFT code, 6 runs (105 atoms): 224 to 977 s each on 16 vCPUs (AMD EPYC, Intel Xeon).", "levels of the glass in our DFT code, once with HSE06 and twice with dielectric-dependent PBE0, 6 runs (105 atoms): 405 to 776 s each on 16 vCPUs (AMD EPYC, Intel Xeon).", "melt and quench of the insulator on the channel with PET-MAD, 10 runs (235 atoms): 498 to 1,116 s each on 16 vCPUs (AMD EPYC, Intel Xeon).", "r²SCAN relaxation of the stack in our DFT code, 10 runs (235 atoms): 388 to 716 s each on 16 vCPUs (Intel Xeon)."]}